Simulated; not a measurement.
{"formula": "Ca2MnIr3Ge4", "space_group": "P-4m2", "property": "electric field gradients and quadrupole couplings", "method": {"name": "r²SCAN", "program": "dft", "known_error": "These runs use the DFT code's usual PAW data, as the ground state did."}, "notes": ["The gradients are for atoms at rest. Vzz is the tensor's principal value of largest size. A coupling is the size of eQVzz/h, for the isotope's tabulated quadrupole moment Q (Stone, IAEA, INDC(NDS)-0833, 2021). A site's number counts its element's sites in the structure's order.", "Spin–orbit coupling is left out, which can move the gradients at and beside Ir. In our tests it moved some heavy elements' by next to nothing, and Bi's in Bi₂Se₃ by over half.", "The remaining notes are on the crystal's structure and ground state.", "r²SCAN can give a metal moments that are too large, or that the real one lacks, and can choose the wrong order."], "caution": "Some of these results are doubtful; see the notes after them.", "values": {"sites": {"Ca": {"Vzz_1e21_V_per_m2": 1.26, "asymmetry": 0.0, "isotope": "43Ca", "quadrupole_coupling_size_MHz": 1.25, "highest_NQR_line_MHz": 0.267}, "Mn": {"Vzz_1e21_V_per_m2": 2.57, "asymmetry": 0.18, "isotope": "55Mn", "quadrupole_coupling_size_MHz": 20.5, "highest_NQR_line_MHz": 6.1}, "Ir1": {"Vzz_1e21_V_per_m2": 4.93, "asymmetry": 0.81, "Vzz_axis": "along c", "isotope": "191Ir", "quadrupole_coupling_size_MHz": 97.3, "highest_NQR_line_MHz": 53.7}, "Ir2": {"Vzz_1e21_V_per_m2": -12.2, "asymmetry": 0.02, "Vzz_axis": "along c (towards a neighbouring Ge)", "isotope": "191Ir", "quadrupole_coupling_size_MHz": 241, "highest_NQR_line_MHz": 120}, "Ge1": {"Vzz_1e21_V_per_m2": -5.78, "asymmetry": 0.09, "isotope": "73Ge", "quadrupole_coupling_size_MHz": 27.4, "highest_NQR_line_MHz": 4.56}, "Ge2": {"Vzz_1e21_V_per_m2": -5.49, "asymmetry": 0.11, "isotope": "73Ge", "quadrupole_coupling_size_MHz": 26.0, "highest_NQR_line_MHz": 4.33}, "Ge3": {"Vzz_1e21_V_per_m2": 3.43, "asymmetry": 0.33, "isotope": "73Ge", "quadrupole_coupling_size_MHz": 16.3, "highest_NQR_line_MHz": 2.69}}}, "structure": {"cell": {"a": 4.148, "c": 10.54}, "sites": [["Ca", "2g", 0, 0.5, 0.2518], ["Mn", "1a", 0, 0, 0], ["Ir", "1b", 0.5, 0.5, 0], ["Ir", "2g", 0, 0.5, 0.6273], ["Ge", "1c", 0.5, 0.5, 0.5], ["Ge", "1d", 0, 0, 0.5], ["Ge", "2g", 0, 0.5, 0.8624]], "relaxed_in": "r²SCAN", "starting_structure": "a calculated one from the Alexandria database"}, "ground_state": {"method": "r²SCAN", "program": "dft", "energy_above_hull_meV_per_atom": 71, "magnetic_order": "antiferromagnetic"}, "notes_on_the_results": {"notes": ["By Löwdin's projections in the DFT code, Ir1's d orbitals hold 8.13 electrons, and dxy + dx²−y² − (dxz + dyz)/2 − dz² is −0.04, with z along the axis of Vzz; Ir2's d orbitals hold 8.17 electrons, and dxy + dx²−y² − (dxz + dyz)/2 − dz² is +0.01, with z along the axis of Vzz. These counts move charge from anions to cations, so they compare only between sites with like neighbours, and to about 0.03 electron. A positive imbalance makes Vzz more positive, but uneven p orbitals, which aren't counted, often outweigh it.", "The gradient at Ir1 and Ir2 is less sure than the known error says.", "At Ca, Mn, Ge1, Ge2 and Ge3, a coarser mesh of k-points may change the gradient by up to a quarter, or by 0.04 × 10²¹ V/m² where it is small.", "The gradients are those of the magnetic state, whose order, uneven filling of the orbitals or slight distortion can give a site a gradient or an asymmetry that the structure's symmetry forbids. Where it makes a site's atoms differ, the largest is given. Vzz runs from −12.2 to −11.6 at Ir2, from +1.16 to +1.26 at Ca and from −3.32 to +3.43 at Ge3. An NQR line leaves out the hyperfine field of that order, which would split it.", "Where the asymmetry is near 1, Vzz's sign and axis say little.", "The remaining notes are on the crystal's structure and ground state.", "In its magnetic order, a distortion shifts atoms by up to 0.01 Å, which is averaged out in the structure that is given."]}, "run_times": {"this_property": ["r²SCAN single point with electric field gradients (20 atoms, 520 k-points, spin-polarised): 6.8 min on 16 vCPUs (Intel Xeon).", "r²SCAN single point with electric field gradients on a coarser k-mesh as a check (20 atoms, 240 k-points, spin-polarised): 90 s on 16 vCPUs (Intel Xeon).", "r²SCAN single point (20 atoms, 288 k-points, spin-polarised): 1.8 min on 16 vCPUs (AMD EPYC).", "Together these used 2.7 vCPU-hours."]}}